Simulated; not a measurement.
{"formula": "Pt6Cu5P", "space_group": "C2/m", "property": "electric field gradients and quadrupole couplings", "method": {"name": "r²SCAN", "program": "dft", "known_error": "In our tests on 74 crystals, 83 quadrupole couplings of various elements lay typically 10% from the measured ones, and within 25% four times in five, though small ones can be far off."}, "notes": ["The gradients are for atoms at rest. Vzz is the tensor's principal value of largest size. A coupling is the size of eQVzz/h, for the isotope's tabulated quadrupole moment Q (Stone, IAEA, INDC(NDS)-0833, 2021). A site's number counts its element's sites in the structure's order.", "Spin–orbit coupling is left out, which can move the gradients at and beside Pt. In our tests it moved some heavy elements' by next to nothing, and Bi's in Bi₂Se₃ by over half."], "caution": "Some of these results are doubtful; see the notes after them.", "values": {"sites": {"Pt1": {"Vzz_1e21_V_per_m2": null}, "Pt2": {"Vzz_1e21_V_per_m2": null}, "Cu1": {"Vzz_1e21_V_per_m2": 3.04, "asymmetry": 1.0, "isotope": "63Cu", "quadrupole_coupling_size_MHz": 16.2, "highest_NQR_line_MHz": 9.34}, "Cu2": {"Vzz_1e21_V_per_m2": -0.49, "asymmetry": 0.57, "Vzz_axis": "at 21° to its shortest bond (to Cu)", "isotope": "63Cu", "quadrupole_coupling_size_MHz": 2.59, "highest_NQR_line_MHz": 1.37}, "Cu3": {"Vzz_1e21_V_per_m2": 1.27, "asymmetry": 0.56, "Vzz_axis": "at 43° to its shortest bond (to Cu)", "isotope": "63Cu", "quadrupole_coupling_size_MHz": 6.76, "highest_NQR_line_MHz": 3.55}, "P": {"Vzz_1e21_V_per_m2": -2.16, "asymmetry": 0.61}}}, "structure": {"cell": {"a": 13.078, "b": 5.704, "c": 4.386, "beta": 100.07}, "sites": [["Pt", "4g", 0, 0.2595, 0], ["Pt", "8j", 0.1573, 0.2581, 0.6254], ["Cu", "2c", 0, 0, 0.5], ["Cu", "4i", 0.1685, 0, 0.1396], ["Cu", "4i", 0.3178, 0, 0.8597], ["P", "2d", 0, 0.5, 0.5]], "relaxed_in": "r²SCAN", "starting_structure": "a calculated one from the Alexandria database"}, "ground_state": {"method": "r²SCAN", "program": "dft", "energy_above_hull_meV_per_atom": 43, "magnetic_order": "none"}, "notes_on_the_results": {"notes": ["In 10²¹ V/m², Vzz comes out as +10.4 (asymmetry 0.45) at Pt1 and +11.0 (asymmetry 0.55) at Pt2. That isn't given as a value, since it's what is left of large parts that cancel, on which our codes have disagreed.", "At Cu2, a coarser mesh of k-points changes the gradient by 19%.", "By Löwdin's projections, Cu1's d orbitals hold 9.74 electrons, and dxy + dx²−y² − (dxz + dyz)/2 − dz² is +0.01, with z along the axis of Vzz; Cu2's d orbitals hold 9.76 electrons, and dxy + dx²−y² − (dxz + dyz)/2 − dz² is 0.00, with z along the axis of Vzz; Cu3's d orbitals hold 9.75 electrons, and dxy + dx²−y² − (dxz + dyz)/2 − dz² is +0.01, with z along the axis of Vzz. These counts move charge from anions to cations, so they compare only between sites with like neighbours, and to about 0.03 electron. A positive imbalance makes Vzz more positive, but uneven p orbitals, which aren't counted, often outweigh it.", "At P, a coarser mesh of k-points may change the gradient by up to a quarter, or by 0.04 × 10²¹ V/m² where it is small.", "Where the asymmetry is near 1, Vzz's sign and axis say little."]}, "run_times": {"this_property": ["r²SCAN single point with electric field gradients, 2 runs (12 atoms): 18 s (540 k-points) and 27 s (1,152 k-points) on 16 vCPUs (AMD EPYC).", "r²SCAN single point (12 atoms, 540 k-points): 23 s on 16 vCPUs (AMD EPYC).", "Together these used 18 vCPU-minutes."]}}